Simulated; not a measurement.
{"formula": "CaAgScS3", "space_group": "P2_1/m", "property": "point defect", "of": {"defect": "Ca vacancy"}, "method": {"name": "HSE06 supercell at one k-point, with the atoms held where r²SCAN left them after a search in PBEsol, and corrected for its size", "program": "VASP 6.6.1, with our DFT code for the band gap and the permittivities, and pydefect 0.10.1 for the correction"}, "notes": ["Charges from +2 to −2 were calculated, in a supercell of 48 atoms whose images lie 10.0 Å apart. There, at one mean-value k-point, away from Γ, VASP relaxed 32 defect structures with PBEsol, and then, with r²SCAN, the best at each charge that the defect held. A relaxation stops, often at its first step in the second functional, once it is predicted to gain under 4 meV more in the first or 8 meV in the second, and that gain is counted. One that runs out of steps may have up to 50 meV left. The size correction (after Kumagai and Oba) uses a static permittivity of 16 to 30 by axis.", "Only the nearest neighbours are listed, so longer bonds may be left out.", "The remaining notes are on the crystal's structure and ground state.", "r²SCAN puts Cu's and Ag's filled d levels too high, so such a compound's gap is typically 0.6 to 1.1 eV too narrow, and can close."], "caution": "Some of these results are doubtful; see the notes after them.", "values": {"host_band_gap_eV": 1.56, "stable_charges": [2, 0, -2], "further_charges_may_be_stable": true, "transition_levels": [{"charges": "+2/0", "above_valence_band_eV": 0.2, "below_conduction_band_eV": 1.35}, {"charges": "0/-2", "above_valence_band_eV": 0.22, "below_conduction_band_eV": 1.34}]}, "structure": {"cell": {"a": 7.275, "b": 3.821, "c": 9.247, "beta": 106.5}, "sites": [["Ag", "2e", 0.112, 0.25, 0.0909], ["Ca", "2e", 0.26, 0.25, 0.7899], ["Sc", "2e", 0.6886, 0.25, 0.6536], ["S", "2e", 0.0659, 0.25, 0.3445], ["S", "2e", 0.567, 0.25, 0.3654], ["S", "2e", 0.6905, 0.25, 0.9583]], "relaxed_in": "r²SCAN", "starting_structure": "a calculated one from the Open Quantum Materials Database"}, "ground_state": {"method": "r²SCAN", "program": "our DFT code", "energy_above_hull_meV_per_atom": 80, "magnetic_order": "none"}, "notes_on_the_results": {"notes": ["VASP then ran HSE06 on five of the defect's structures and on the perfect cell, with the atoms held. Those are the states that were stable in r²SCAN or might become so, and the hybrid hasn't tested any other charge. The valence-band top is the perfect cell's highest level, moved by r²SCAN's step from its k-point to the true top, and the gap of 1.6 eV is HSE06's by our DFT code.", "As the Fermi level rises through the gap, the defect's charge goes from +2 to 0, then −2. (+2/0) lies 0.20 eV above the valence-band top and 1.35 eV below the conduction-band bottom. It takes more than one electron at once (negative U), and there the charge +1 lies 0.33 eV higher. (0/−2) lies 0.22 eV above the valence-band top and 1.34 eV below the conduction-band bottom. It takes more than one electron at once (negative U), and there the charge −1 lies 0.15 eV higher by a hydrogen-like estimate.", "Counting from the valence-band top, the study from r²SCAN's energies, in the same gap, has (+2/0) at 0.08 eV; (0/−2) at 0.16 eV.", "At a charge of −2, its 7 nearest S (at first 2.89 to 3.08 Å away) move about 0.1 Å outwards, and its nearest Ag (at first 3.26 Å away) moves about 0.15 Å inwards. At a charge of 0, its 7 nearest S (at first 2.89 to 3.08 Å away) move by up to 0.3 Å outwards and 0.4 Å inwards, and its nearest Ag (at first 3.26 Å away) moves about 0.25 Å inwards, and two S have formed a bond of 2.12 Å. At a charge of +2, one S atom nearby moves 2.3 Å towards the site, and then has 2 S at 2.08 to 2.13 Å and 1 Ag at 2.48 Å.", "At a charge of +2 and 0 at least one starting structure didn't settle, or rearranged the whole cell, and is left out. At a charge of 0 or above, the vacancy's holes can bond the anions around it in many ways. So further starting structures brought those anions together, or moved one towards the empty site. The most promising new structures, if any, were also relaxed in r²SCAN, and count where it finds them clearly lower. A still lower one isn't ruled out. That near the valence-band top, and at so high a charge, (+2/0) may not lie in the gap at all, given the error of the correction for the cell's size.", "The study in r²SCAN has these doubts, which the hybrid hasn't tested. With the Fermi level at the conduction-band bottom, Ag on Ca's site and a distant vacancy of Ag together cost 0.5 eV less, so there this vacancy may turn into such a pair."], "on_the_method": {"known_error": "This sort of defect wasn't checked systematically, but donors' levels deeper than 0.1 eV were 0.3 eV from measured ones on average, and anion vacancies' 0.5 eV."}}, "run_times": {"this_property": ["Our DFT code, r²SCAN single point (12 atoms, 36 k-points): 8 s on 4 vCPUs (AMD EPYC).", "Our DFT code, HSE06 single point with band energies (12 atoms, 70 k-points, bands at 2 k-points): 2.1 min on 16 vCPUs (AMD EPYC).", "Our DFT code, r²SCAN single point with band energies (12 atoms, 80 k-points, bands at 4 k-points): 8 s on 4 vCPUs (AMD EPYC).", "Our DFT code, r²SCAN DFPT Γ-point phonons, permittivity and Born charges with their ground state (12 atoms, 96 k-points, further k-points of its own for the field's response): 1.7 min on 16 vCPUs (AMD EPYC).", "pydefect, finite-size charge corrections, 27 runs: 2 to 3 s each on 4 vCPUs (AMD EPYC), summing to 71 s.", "Its runs, timed or not, include those on the perfect crystal, and the semilocal search for the defect's structures."]}}